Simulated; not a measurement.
{"formula": "Ca2NAt", "space_group": "P6_3/mmc", "property": "refractive index and optical absorption", "method": {"name": "r²SCAN with spin–orbit coupling, by independent particles, with the shift that would give HSE06's gap without the coupling, and without excitons, local fields or phonons", "program": "dft", "known_error": "In our tests it missed 15 measured gaps of compounds of Tl, Pb or Bi by 0.4 eV on average, mostly too low, and eight refractive indices were 4% too high."}, "notes": ["Each transition is smeared by 0.1 eV, which limits how well an onset is placed.", "The remaining notes are on the crystal's structure and ground state.", "Nearly all the compounds of At from which the hull is built are copies of like elements' compounds, so a missing competing phase is likelier than usual.", "Spin–orbit coupling, left out unless a result names it, is strong in At. In our r²SCAN tests it raised four astatides' formation energies by 0.2 eV per At atom, lowered KAtF₄'s by as much, and narrowed the astatides' gaps by up to 0.9 eV.", "The gap in r²SCAN is typically 20 to 30% too narrow, by our tests.", "With spin–orbit coupling a gap in r²SCAN is usually too narrow, so it needn't be nearer the real one than the gap without."], "caution": "Some of these results are doubtful; see the notes after them.", "structure": {"cell": {"a": 3.852, "c": 14.843}, "sites": [["Ca", "4f", "1/3", "2/3", 0.5797], ["N", "2a", 0, 0, 0], ["At", "2c", "1/3", "2/3", 0.25]], "relaxed_in": "r²SCAN", "starting_structure": "a guess, made by putting other elements into another crystal's structure, with its cell estimated from like compounds, by learned potentials and a fit to DFT's volumes"}, "values": {"refractive_index_at_long_wavelengths": 2.41, "electronic_permittivity": 5.81, "refractive_index_at_589_nm": 2.6, "refractive_index_at_589_nm_by_polarisation": {"across c": 2.57, "along c": 2.68}, "birefringence_at_long_wavelengths": 0.072, "birefringence_at_589_nm": 0.106, "abbe_number": null, "onset_of_direct_absorption_at_1_per_μm_eV": 2.78, "onset_above_band_gap_eV": 1.15, "onset_of_direct_absorption_at_10_per_μm_eV": 3.26, "direct_absorption_at_589_nm_per_μm": 0.62, "efficiency_of_an_ideal_solar_cell_0.5_μm_thick_by_direct_absorption_percent": 14.3}, "ground_state": {"method": "r²SCAN", "program": "dft", "energy_above_hull_meV_per_atom": 0, "magnetic_order": "none"}, "notes_on_the_results": {"notes": ["Every transition is moved up by 0.20 eV, which without the coupling would make the least direct gap 2.54 eV, as in HSE06. The coupling narrows r²SCAN's least direct gap by 0.90 eV, to 1.43 eV, which the shift makes 1.63 eV. It narrows r²SCAN's band gap by 0.90 eV, and the same change turns the 2.54 eV in HSE06 into 1.63 eV.", "Direct absorption that is under 1 per μm, but can still matter in a thick piece, begins at the least direct gap of 1.63 eV. The absorption at 589 nm is rough: near that height above the edge, a sum on this k-mesh without the coupling is up to 40% off the converged absorption. The absorption that is given below without the coupling is the converged one.", "Some polarisation reaches 1 per μm at 2.37 eV, and at 2.85 eV all of them do, a spread of 0.48 eV. By axis, it is first reached at 2.37 eV across c and 2.85 eV along c. In between, the strongest absorption falls back to 1.0 per μm, at 2.56 eV.", "Up to 9 eV, the mean ε₂, smoothed by 0.1 eV, has peaks of 9.0 at 4.4 eV, 6.1 at 6.2 eV and 7.3 at 7.5 eV.", "Light of 589 nm lies above the direct gap, so the index there is the real part of a complex one, which we haven't tested and which can change fast with the wavelength. The mean index rises by 0.1635 from 656 to 486 nm, for an Abbe number of 9.8, which doesn't count, since the crystal absorbs at or near those wavelengths.", "Sunlight (AM1.5G) offers 24.6 mA/cm² above the band gap of 1.63 eV, of which a film 500 nm thick on a mirror, with no reflection at its front, absorbs 11.8. With only the radiative loss of a perfect absorber with that gap, a film's efficiency would be 14.3%.", "Without the coupling, by the same functional and shift, absorption would reach 1 per μm at 2.70 eV, which is 0.16 eV above its band gap of 2.54 eV; the spread between polarisations would be 0.60 eV; the index at 589 nm would be 2.56; a film's efficiency would be 8.6%.", "HSE06's own gap with the coupling is 1.52 eV, where this spectrum takes 1.63.", "The remaining notes are on the crystal's structure and ground state.", "An estimate puts this formula's other structure higher. It rests on a stored DFT result in the DFT code's r²SCAN."]}, "run_times": {"this_property": ["r²SCAN single point (8 atoms, 72 k-points): 10 s on 4 vCPUs (Intel Xeon).", "HSE06 single point with band energies (8 atoms, 72 k-points, bands at 1 k-point): 15 s on 16 vCPUs (Intel Xeon).", "r²SCAN+SOC single point with band energies (8 atoms, 72 k-points, with a search for the band edges over many further k-points): 56 s on 16 vCPUs (Intel Xeon).", "r²SCAN+SOC single point with independent-particle optics (8 atoms, 128 k-points, 16,000-point k-mesh for the optics, 112 empty bands): 31 min on 32 vCPUs (Intel Xeon).", "r²SCAN single point with independent-particle optics (8 atoms, 128 k-points, 16,000-point k-mesh for the optics, 56 empty bands): 3.6 min on 16 vCPUs (Intel Xeon).", "r²SCAN single point with independent-particle optics (8 atoms, 128 k-points, 56 empty bands, k·p interpolation between the k-points): 6.5 min on 4 vCPUs (Intel Xeon).", "Together these used 19 vCPU-hours."]}}